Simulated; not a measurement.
{"formula": "C14H14Cl2N4Zn", "space_group": "P2_1", "property": "point defect", "of": {"defect": "Se on Cl's site", "site": ["Cl", "2a", 0.3943, 0.0206, 0.1349]}, "method": {"name": "HSE06 supercell at one k-point, with the atoms held where r²SCAN+rVV10 left them after a search in PBEsol, and corrected for its size", "program": "VASP 6.6.1, with our DFT code for the band gap and the permittivities, and pydefect 0.10.1 for the correction"}, "notes": ["Charges from +3 to −1 were calculated, in a supercell of 140 atoms whose images lie 11.0 Å apart. There, at one mean-value k-point, away from Γ, VASP relaxed 16 defect structures with PBEsol, and then, with r²SCAN+rVV10, the best at each charge that the defect held. A relaxation stops, often at its first step in the second functional, once it is predicted to gain under 4 meV more in the first or 8 meV in the second, and that gain is counted. One that runs out of steps may have up to 50 meV left. The size correction (after Kumagai and Oba) uses a static permittivity of 3.5 to 4.1 by axis. Of two sites it is on the one that is lowest at a charge of −1, by 0.25 eV in PBEsol. Its other charges were started only there, and on another site its levels may differ.", "Only the nearest neighbours are listed, so longer bonds may be left out.", "The remaining notes are on the crystal's structure and ground state.", "The gap in r²SCAN+rVV10 is typically 20 to 30% too narrow, by our tests."], "caution": "Some of these results are doubtful; see the notes after them.", "structure": {"cell": {"a": 7.494, "b": 10.89, "c": 8.915, "beta": 96.53}, "sites": [["Zn", "2a", 0.1918, -0.0004, 0.2996], ["C", "2a", 0.0547, 0.279, 0.7532], ["C", "2a", 0.1445, 0.4775, 0.231], ["C", "2a", 0.1459, 0.5524, 0.9638], ["C", "2a", 0.1966, 0.489, 0.3849], ["C", "2a", 0.1981, 0.2351, 0.8521], ["C", "2a", 0.2101, 0.5586, 0.1296], ["C", "2a", 0.2469, 0.3323, 0.9476], ["C", "2a", 0.2565, 0.9563, 0.6284], ["C", "2a", 0.3122, 0.5824, 0.439], ["C", "2a", 0.3273, 0.6519, 0.1844], ["C", "2a", 0.3567, 0.8917, 0.7437], ["C", "2a", 0.3773, 0.6649, 0.3389], ["C", "2a", 0.4642, 0.814, 0.6701], ["C", "2a", 0.4993, 0.7681, 0.3993], ["N", "2a", 0.0173, 0.3952, 0.7871], ["N", "2a", 0.1361, 0.4266, 0.9069], ["N", "2a", 0.2977, 0.9198, 0.4933], ["N", "2a", 0.4265, 0.8333, 0.521], ["H", "2a", 0.0234, 0.7336, 0.3399], ["H", "2a", 0.0103, 0.5907, 0.9422], ["H", "2a", 0.0536, 0.404, 0.1908], ["H", "2a", 0.1459, 0.4246, 0.4624], ["H", "2a", 0.1576, 0.0275, 0.6334], ["H", "2a", 0.2329, 0.6058, 0.898], ["H", "2a", 0.2588, 0.1453, 0.8568], ["H", "2a", 0.3498, 0.5916, 0.5597], ["H", "2a", 0.353, 0.9025, 0.8636], ["H", "2a", 0.3508, 0.3415, 0.0406], ["H", "2a", 0.3772, 0.7167, 0.1064], ["H", "2a", 0.3694, 0.2335, 0.5529], ["H", "2a", 0.4352, 0.2473, 0.2887], ["H", "2a", 0.4805, 0.3343, 0.689], ["Cl", "2a", 0.0778, 0.1775, 0.3696], ["Cl", "2a", 0.3943, 0.0206, 0.1349]], "relaxed_in": "r²SCAN+rVV10", "starting_structure": "a measured one from the Crystallography Open Database"}, "values": {"host_band_gap_eV": 5.28, "stable_charges": [1, 0, -1], "transition_levels": [{"charges": "+1/0", "above_valence_band_eV": 0.98, "below_conduction_band_eV": 4.3}, {"charges": "0/-1", "above_valence_band_eV": 2.91, "below_conduction_band_eV": 2.37}]}, "ground_state": {"method": "r²SCAN+rVV10", "program": "our DFT code", "energy_above_hull_meV_per_atom": 222, "magnetic_order": "none"}, "notes_on_the_results": {"notes": ["VASP then ran HSE06 on three of the defect's structures and on the perfect cell, with the atoms held. Those are the states that were stable in r²SCAN or might become so, and the hybrid hasn't tested any other charge. The valence-band top is the perfect cell's highest level, moved by r²SCAN's step from its k-point to the true top, and the gap of 5.3 eV is HSE06's by our DFT code.", "As the Fermi level rises through the gap, the defect's charge goes from +1 to 0, then −1. (+1/0) lies 0.98 eV above the valence-band top and 4.30 eV below the conduction-band bottom. (0/−1) lies 2.91 eV above the valence-band top and 2.37 eV below the conduction-band bottom.", "Counting from the valence-band top, the study from r²SCAN+rVV10's energies, in the same gap, has (+1/0) at 0.76 eV; (0/−1) at 2.81 eV.", "At a charge of −1, it has 1 Zn at 2.26 Å and 3 H at 2.67 Å, where Cl had 1 Zn at 2.24 Å and 3 H at 2.67 to 2.82 Å. At a charge of 0, with one unpaired electron and 89% of the atoms' spin on one Se, it has 1 Zn at 2.36 Å and 3 H at 2.69 to 2.79 Å, where Cl had 1 Zn at 2.24 Å and 3 H at 2.67 to 2.82 Å. At a charge of +1, it has 1 Cl at 2.26 Å, 1 Zn at 2.32 Å and 2 H at 2.63 to 2.87 Å, where Cl had 1 Zn at 2.24 Å and 3 H at 2.67 to 2.82 Å (of which 1 H is now 3.18 Å away), and lies 0.3 Å off the site, and one Cl atom has moved 1.4 Å towards the defect's site.", "HSE06 often makes so wide a gap too narrow, by a few tenths of an eV or, in the widest, by over 2 eV, so levels may lie further from one edge or both than is given, and one just inside the true gap may be missed."], "on_the_method": {"known_error": "Only two deep acceptors' levels were checked, which were 0.06 and 0.13 eV deeper than measured."}}, "run_times": {"this_property": ["Our DFT code, r²SCAN single point, 2 runs (70 atoms): 16 s (16 k-points) and 32 s (60 k-points) on 16 vCPUs (AMD EPYC).", "Our DFT code, r²SCAN single point with band energies, 3 runs (70 atoms, 16 k-points): from 22 s (bands at 17 k-points) to 91 s (bands at 68 k-points) on 16 vCPUs (AMD EPYC), summing to 2.5 min.", "Our DFT code, HSE06 single point with band energies (70 atoms, 8 k-points, bands at 2 k-points): 3.0 min on 32 vCPUs (Intel Xeon).", "Our DFT code, r²SCAN single point with band energies (70 atoms, 36 k-points, bands at 4 k-points): 28 s on 16 vCPUs (Intel Xeon).", "Our DFT code, r²SCAN DFPT Γ-point phonons, permittivity and Born charges with their ground state (70 atoms, 16 k-points, further k-points of its own for the field's response): 6.4 min on 16 vCPUs (Intel Xeon).", "pydefect, finite-size charge corrections, 20 runs: 2 to 5 s each on 4 vCPUs, summing to 51 s.", "Its runs, timed or not, include those on the perfect crystal, and the semilocal search for the defect's structures."]}}